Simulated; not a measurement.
{"step": "cyclo[C(CH3)(SiI3)CHCHCHCH]* → (MeCp)* + SiI3*", "abbreviations": {"MeCp": "methylcyclopentadienyl, C6H7"}, "face": "HfSi(210)", "about": "Part of a network of reactions for the thermal atomic layer deposition of HfSi on itself. The slab was cut from the crystal at rev-vdW-DF2's lattice (a = 6.878, b = 3.778, c = 5.234 Å), and is 6.0 Å thick, with its lowest 42% of atoms held and Si outermost. In rev-vdW-DF2 it had the lowest surface energy of 39 endings of 9 low-index faces that aren't polar, each in its smallest cell, at chemical potentials midway between those of the film's equilibria with its two neighbouring solids. In rev-vdW-DF2's tests of this slab with Cl, CO and an adatom, a finer k-mesh than the energies' moved an energy of adsorption by up to 0.004 eV (0.2%), a wider cell (where the site was the same) by 0.009 eV (0.5%), and more held layers by 0.07 eV (4.1%), where the percentages are of those energies' mean size.", "method": "Plane-wave PAW DFT in our DFT code. rev-vdW-DF2 made the structures and vibrations, from starts that learned potentials proposed, and r²SCAN+rVV10, optB88-vdW and RPBE are single points on those structures. optB88-vdW is close kin to rev-vdW-DF2, so their agreement shows little, and RPBE has no dispersion, so it binds large fragments too weakly. A star marks what is adsorbed. Each fragment is alone in its cell on a clean face, where a film that grows is crowded and rough. Energies are electronic, with no zero-point energy unless they say so. The slab is Hf48Si48, with its lowest 40 atoms held, in a cell of 2.14 nm² by 27.5 Å, with a dipole correction. Its k-mesh is 2×2 shifted for structures and 2×2 shifted for energies, which are extrapolated from a Gaussian smearing of 0.2 eV. Each energy had a search for lower electronic states. rev-vdW-DF2's also tested for a magnet, and the other methods have spin only where it found one. Wavenumbers are with the slab held still, so by the reduced mass the stretch of a bond to one of its atoms is too low, by up to about half where that atom is much the lighter. Reactants and products are each at their lowest found, and apart, from runs that aren't among those timed here. For a metal complex that any cycle doses, a whole silane, H2, O2, O3 and N2O, that is only among the forms in which it lands from the gas. Free molecules and solids were relaxed in rev-vdW-DF2 too, in cells and meshes of their own, and each method has one cutoff for them and the slab. Atoms count as bonded within 1.22 times the sum of their covalent radii plus 0.1 Å, and hollows of different stacking aren't told apart.", "search": "The learned potential PET-MAD began 18 scans and 40 guesses with the bonds half made, and refined the lowest, which it also tried at 24 other places. Another learned potential climbed from 32 copies of the lowest tops. DFT tried 3 of the lowest paths, and a lower one may exist. Moves between sites and conformers are taken to be faster than the step. One calculator jumped between all these structures, which is the likely cause of any warning on its trajectory's energy.", "known_errors": ["Against 15 barriers of small molecules on Ru, Rh, Ir and NiAl, derived from measurements (three are those of functionals that match molecular beams, one of them RPBE), the mean absolute error was 0.41 eV (46% of the mean size) in rev-vdW-DF2, 0.50 (55%) in r²SCAN+rVV10, 0.35 (39%) in optB88-vdW and 0.16 (18%) in RPBE. On average rev-vdW-DF2 put the 7 from the gas 0.56 eV (77%) too low, the 5 splittings on the surface 0.29 eV (31%) too low and the 3 recombinations 0.28 eV (22%) too high. In rev-vdW-DF2, 29 differences between them of over 0.2 eV (0.87 on average) were 58% off, and 86% had the right sign. So rev-vdW-DF2 missed our pass mark (0.2 eV and 25%, with differences under 50% off and 85% right in sign). RPBE met it. Trends between faces are barely tested. No measured case had a halogen, a precursor or a large ligand, or was on Mo or a silicide.", "A random 162 steps were searched again on PET-MAD alone, about three times as hard and from another seed. In rev-vdW-DF2 its top was over 0.1 eV lower (about 14% of a typical barrier) in 24, and that much higher in 11. Only 10 of the lower ones were converged saddles that lead to the products, and those were at most 0.5 eV lower.", "As a test of the program alone, VASP made r²SCAN+rVV10 single points on the same structures for 1099 steps of smaller fragments without spin. Its barriers differed from our DFT code's by a mean 0.004 eV (0.6% of their mean size), and by at most 0.03."], "outcome": "The top is a saddle that was converged on DFT's forces, with a negative curvature along its mode. DFT relaxations from its two sides gave the structures before and after it. Those could stop at 0.05 eV/Å, so either may be a shelf and no true minimum.", "top_above_the_reactants_eV": {"rev-vdW-DF2": 0.53, "r²SCAN+rVV10": 0.6, "optB88-vdW": 0.44, "RPBE": 0.24, "range": "0.36 eV, 80% of their mean size (0.16 eV without RPBE)"}, "top_above_the_free_molecule_eV": {"rev-vdW-DF2": -1.98, "r²SCAN+rVV10": -1.81, "optB88-vdW": -2.03, "RPBE": 0.16, "range": "2.19 eV, 146% of their mean size (0.22 eV without RPBE)", "signs": "differ, but only by RPBE's"}, "reaction_energy_eV": {"rev-vdW-DF2": -1.75, "r²SCAN+rVV10": -1.74, "optB88-vdW": -1.91, "RPBE": -2.12, "range": "0.38 eV, 20% of their mean size (0.17 eV without RPBE)", "signs": "agree"}, "rates": {"about": "By transition-state theory, at kT/h over the highest in free energy of the top and the two sides, with no tunnelling, diffusion or count of equivalent paths. Where two fragments meet, a constant is per site, and is to be multiplied by both coverages. The adsorbate's atoms vibrate harmonically on a rigid slab, with imaginary modes and those under 50 cm⁻¹ raised to that, which understates the entropy of what is loosely bound.", "°C": [200, 300, 400], "forward": {"rev-vdW-DF2_zero_point_change_to_the_top_eV": -0.04, "rev-vdW-DF2_prefactor_over_the_top_at_300_°C_per_s": "3.1e+13", "log10_rate_constant_per_s": {"rev-vdW-DF2": [8.2, 9.2, 9.9], "r²SCAN+rVV10": [7.4, 8.5, 9.3], "optB88-vdW": [9.1, 9.9, 10.5], "RPBE": [11.3, 11.7, 12.0], "range": [3.9, 3.2, 2.7], "range_without_RPBE": [1.7, 1.4, 1.2]}}, "backward": {"rev-vdW-DF2_zero_point_change_to_the_top_eV": -0.06, "rev-vdW-DF2_prefactor_over_the_top_at_300_°C_per_s": "5.1e+12", "log10_rate_constant_per_s": {"rev-vdW-DF2": [-11.0, -6.8, -3.9], "r²SCAN+rVV10": [-11.7, -7.4, -4.4], "optB88-vdW": [-11.8, -7.5, -4.5], "RPBE": [-11.8, -7.5, -4.5], "range": [0.8, 0.7, 0.6], "range_without_RPBE": [0.8, 0.7, 0.6]}}, "from_the_gas": {"about": "Of an ideal gas that is trapped at every collision, and then either leaves or takes this step, on 15 sites a nm².", "collisions_per_site_and_s_at_10_Pa": [3700.0, 3300.0, 3100.0], "log10_chance_per_collision": {"rev-vdW-DF2": [0.0, 0.0, 0.0], "r²SCAN+rVV10": [0.0, 0.0, 0.0], "optB88-vdW": [0.0, 0.0, 0.0], "RPBE": [-7.1, -6.6, -6.3], "range": [7.1, 6.6, 6.3], "range_without_RPBE": [0.0, 0.0, 0.0]}}}, "in_rev-vdW-DF2": {"apart": {"cyclo[C(CH3)(SiI3)CHCHCHCH]*": "Si to 1 Hf and 1 Si; I to 2 Hf (×2); C to 1 Hf", "(MeCp)*": "C to 1 Hf (×5)", "SiI3*": "I to 1 Hf (×3); Si to 1 Si"}, "along_the_path": {"before": {"eV_against_the_top_on_the_structures_mesh": -0.52, "parting_C5–Si6_Å": 2.01, "bonded": "Si to 1 Hf and 1 Si; I to 2 Hf (×2); C to 1 Hf"}, "top": {"eV_against_the_top_on_the_structures_mesh": 0.0, "parting_C5–Si6_Å": 2.78, "bonded": "Si to 1 Hf and 1 Si; I to 1 Hf; I to 2 Hf; C to 1 Hf"}, "after": {"eV_against_the_top_on_the_structures_mesh": -2.71, "parting_C5–Si6_Å": 4.38, "bonded": "C to 1 Hf (×5); Si to 3 Hf and 2 Si; I to 1 Hf; I to 2 Hf (×2)"}}, "at_the_top": {"bonds_to_the_slab_Å": {"Si6–Hf(s)": [2.78], "Si6–Si(s)": [2.79], "I7–Hf(s)": [2.89], "I8–Hf(s)": [3.11, 3.12], "C12–Hf(s)": [2.45]}, "own_bonds_Å": {"C1–C5": 1.51, "Si6–I7": 2.88, "Si6–I8": 2.87, "Si6–I9": 2.6, "C5–C10": 1.44, "C10–C12": 1.41, "C12–C14": 1.45, "C5–C16": 1.44, "C14–C16": 1.39}, "bader_charge_e": -1.24, "bader_charges_e": {"C1": 0.04, "C5": -0.1, "Si6": 0.45, "I7": -0.44, "I8": -0.44, "I9": -0.41, "C10": -0.07, "C12": -0.28, "C14": -0.1, "C16": -0.05}, "work_function_eV": {"clean": 4.4, "with_it": 4.63}, "d_band_centre_of_the_bonded_atoms_when_clean_eV": 1.39, "largest_move_of_a_slab_atom_Å": 0.2, "wavenumbers_cm-1": "158i 22 27 37 43 55 62 73 85 87 93 96 105 122 150 187 220 238 272 286 321 560 564 641 648 707 794 820 856 890 956 991 1006 1020 1051 1203 1214 1284 1336 1360 1403 1421 1426 1450 2925 2982 2988 3029 3118 3119 3136", "structure_Å": "C1 0.00 0.00 4.68; H2 -0.54 0.95 4.72; H3 1.05 0.19 4.95; H4 -0.43 -0.66 5.45; C5 -0.13 -0.68 3.33; Si6 1.15 1.43 2.04; I7 3.70 0.13 2.37; I8 -1.46 2.62 2.00; I9 1.78 3.01 4.01; C10 -1.43 -0.93 2.76; H11 -2.32 -0.33 2.96; C12 -1.41 -2.19 2.12; H13 -2.31 -2.81 1.98; C14 -0.06 -2.71 2.24; H15 0.25 -3.71 1.94; C16 0.69 -1.80 2.96; H17 1.73 -1.95 3.27; Hf(s) 0.62 2.81 -0.31; Si(s) -0.11 0.14 -0.08; Hf(s) 4.38 -0.79 -0.29; Hf(s) -2.39 1.60 -0.79; Hf(s) -1.93 -1.77 -0.24"}}, "notes": ["Whatever has over nine atoms other than H is in a wider cell than the rest. Each energy is taken against its own cell's clean slab.", "Past the top further bonds part, to give (MeCp)* + 3 I* + Si*, so the path doesn't end at the equation's products, and any backward rate follows only from detailed balance."], "doubts": ["Some of these results are doubtful; see the notes after them."], "notes_on_the_results": {"doubts": ["On PET-MAD the molecule broke as it landed in 24 of 112 tries, so it probably also has a faster way to split than this one."]}, "run_times": ["a search for a fragment's poses with the learned potential PET-MAD (113 atoms): 1,982 s on 16 vCPUs (AMD EPYC).", "a search for a step's saddles with the learned potential PET-MAD (113 atoms): 1,949 s on 16 vCPUs (Intel Xeon).", "rev-vdW-DF2 search for a saddle and its ends in our DFT code, with the learned potential PET-MAD choosing the steps, 2 runs (113 atoms): 2,738 to 7,509 s each on 16 vCPUs (AMD EPYC, Intel Xeon).", "rev-vdW-DF2 relaxation of a slab in our DFT code (96 atoms): 89 s on 16 vCPUs (AMD EPYC).", "rev-vdW-DF2 single point on a slab in our DFT code, with a search for lower electronic states, 3 runs (96 to 113 atoms): 72 to 690 s each on 16 vCPUs (AMD EPYC, Intel Xeon).", "r²SCAN+rVV10 single point on a slab in our DFT code, with a search for lower electronic states, 2 runs (96 to 113 atoms): 357 to 1,060 s each on 16 vCPUs (Intel Xeon).", "optB88-vdW single point on a slab in our DFT code, with a search for lower electronic states, 2 runs (96 to 113 atoms): 98 to 111 s each on 16 vCPUs (AMD EPYC).", "RPBE single point on a slab in our DFT code, with a search for lower electronic states, 2 runs (96 to 113 atoms): 78 to 137 s each on 16 vCPUs (AMD EPYC, Intel Xeon).", "searches for saddles and their ends with a learned potential, and not DFT (113 atoms): 21 s on one shared H100.", "rev-vdW-DF2 force constants of an adsorbate by finite differences in our DFT code, 3 runs (113 atoms): 1,415 to 2,444 s each on 16 vCPUs (AMD EPYC, Intel Xeon)."]}